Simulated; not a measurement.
{"material": "amorphous Si₂Ta₂O₉ on GaN", "family": "amorphous insulators on GaN and silicon carbide", "design": {"channel": "GaN", "host": "Si", "guest": "Ta", "share": 0.5, "nitrogen": 0}, "what": "one periodic stack of amorphous Si₂Ta₂O₉ and GaN(0001), with two interfaces", "formula": "Ga120Ta18H18N120O90Si18", "method": "Quenched from the melt with the learned potential PET-MAD, and partly relaxed in r²SCAN with the channel's inner planes held. The barriers use this stack's line-up, HSE06 edges for the channel, and dielectric-dependent PBE0 edges for the vibrating glass. The channel is two mirrored halves, whose backs are capped with hydrogen and face each other across a gap.", "check_against_measurements": {"summary": "Barriers for holes were compared with 18 photoemission values from three groups, mostly of simple oxides on GaN. A change of insulator within one group's values was 0.63 eV off, against 1.03 eV for predicting no change, but among the metal oxides alone it was hardly better than predicting no change. Barriers for electrons failed the same check (1.6 eV off, no better than no change), and oxynitrides, the interface's own dipole and the other properties are unchecked.", "properties": {"barrier for holes": {"bar": "missed, with an error in a change of 0.63 eV, where 0.5 was allowed and predicting no change gives 1.03", "least_change_taken_as_resolved": "0.65 eV"}}, "failed": {"barrier for electrons": "an error in a change of 1.63 eV, against a bar of 0.50 and 1.60 for predicting no change"}}, "known_limit": "Against 12 measured cases on GaN and SiC, ten of this method's conduction edges were within about 0.8 eV, as often high as low. MgO's was about 3 eV too low, and that of an oxide of Al and Ti 1.5 eV too high. So a change in the barrier for electrons between insulators was no better than predicting none.", "caveats": ["By our own rule, a cell is partly crystallised if its cations' strongest Bragg peak is over half a perfect crystal's. Glassy ones have 0.15 to 0.4 of it, and some lie between.", "The hybrid's gaps of these glasses can miss those of real films by about 2 eV either way. Silica's is 9.9 eV against a measured 8.9 (Afanas'ev and Stesmans, 2000), and MgO's barriers on GaN are 2.3 eV for holes and 0.1 for electrons, against a measured 1.2 and 2.8 (Supardan and colleagues, 2019)."], "against_photoemission": "This very pair wasn't compared. In the check's SiO₂ on GaN, the barrier for holes is within 0.1 eV of the median of 2 series of measurements (whose values span 1.2 eV). In the check's Ta₂O₅ on GaN, the insulator's conduction edge over the channel's valence edge is 0.78 eV above one group's measured value, and the barrier for holes is 0.44 eV above one group's measured value. This design may miss by another amount.", "quench_ps": 13.8, "partly_crystallised": false, "strongest_bragg_peak_of_the_cations": 0.233, "barriers_ev": {"electrons": 2.326, "holes": 1.278}, "r2scan_gap_at_one_k_point_ev": 2.309, "largest_force_left_ev_angstrom": 0.155, "structure_from_learned_potential": {"lattice_angstrom": [[9.567, 5.524, 0.0], [-9.567, 5.524, 0.0], [0.0, 0.0, 48.982]], "sites_fractional": [["Ga", 0.0144, 0.5047, 0.5764], ["Ga", 0.1702, 0.8313, 0.57], ["Ga", 0.0045, 0.9998, 0.5734], ["Ga", 0.178, 0.3394, 0.5753], ["Ga", 0.3416, 0.6725, 0.5708], ["Ga", 0.3406, 0.165, 0.5738], ["Ga", 0.5089, 0.5017, 0.5744], ["Ga", 0.6713, 0.8377, 0.5726], ["Ga", 0.5037, 0.002, 0.5707], ["Ga", 0.6749, 0.3346, 0.57], ["Ga", 0.8436, 0.6735, 0.5693], ["Ga", 0.8357, 0.1646, 0.5755], ["N", 0.1708, 0.6648, 0.5586], ["N", 0.337, 0.9996, 0.5588], ["N", 0.174, 0.1699, 0.562], ["N", 0.3442, 0.5028, 0.5601], ["N", 0.5063, 0.8383, 0.5582], ["N", 0.5054, 0.3348, 0.5601], ["N", 0.6723, 0.6696, 0.5604], ["N", 0.8405, 0.0031, 0.56], ["N", 0.6727, 0.1677, 0.5592], ["N", 0.8461, 0.5051, 0.5601], ["N", 0.0056, 0.8376, 0.5575], ["N", 0.0048, 0.3325, 0.5625], ["Ga", 0.1662, 0.6653, 0.5195], ["Ga", 0.3339, 0.0002, 0.5193], ["Ga", 0.1676, 0.1674, 0.521], ["Ga", 0.3346, 0.4997, 0.5202], ["Ga", 0.5006, 0.8338, 0.5191], ["Ga", 0.4999, 0.3336, 0.52], ["Ga", 0.6663, 0.667, 0.5199], ["Ga", 0.8345, 0.0009, 0.5203], ["Ga", 0.6681, 0.1663, 0.5195], ["Ga", 0.8366, 0.501, 0.5198], ["Ga", 0.0008, 0.8347, 0.5187], ["Ga", 0.0004, 0.3331, 0.5215], ["N", 0.0, 0.5, 0.5067], ["N", 0.1667, 0.8333, 0.5067], ["N", 0.0, 0.0, 0.5067], ["N", 0.1667, 0.3333, 0.5067], ["N", 0.3333, 0.6667, 0.5067], ["N", 0.3333, 0.1667, 0.5067], ["N", 0.5, 0.5, 0.5067], ["N", 0.6667, 0.8333, 0.5067], ["N", 0.5, 0.0, 0.5067], ["N", 0.6667, 0.3333, 0.5067], ["N", 0.8333, 0.6667, 0.5067], ["N", 0.8333, 0.1667, 0.5067], ["Ga", 0.0, 0.5, 0.4668], ["Ga", 0.1667, 0.8333, 0.4668], ["Ga", 0.0, 0.0, 0.4668], ["Ga", 0.1667, 0.3333, 0.4668], ["Ga", 0.3333, 0.6667, 0.4668], ["Ga", 0.3333, 0.1667, 0.4668], ["Ga", 0.5, 0.5, 0.4668], ["Ga", 0.6667, 0.8333, 0.4668], ["Ga", 0.5, 0.0, 0.4668], ["Ga", 0.6667, 0.3333, 0.4668], ["Ga", 0.8333, 0.6667, 0.4668], ["Ga", 0.8333, 0.1667, 0.4668], ["N", 0.1667, 0.6667, 0.4537], ["N", 0.3333, 1.0, 0.4537], ["N", 0.1667, 0.1667, 0.4537], ["N", 0.3333, 0.5, 0.4537], ["N", 0.5, 0.8333, 0.4537], ["N", 0.5, 0.3333, 0.4537], ["N", 0.6667, 0.6667, 0.4537], ["N", 0.8333, 1.0, 0.4537], ["N", 0.6667, 0.1667, 0.4537], ["N", 0.8333, 0.5, 0.4537], ["N", 0.0, 0.8333, 0.4537], ["N", 1.0, 0.3333, 0.4537], ["Ga", 0.1667, 0.6667, 0.4137], ["Ga", 0.3333, 1.0, 0.4137], ["Ga", 0.1667, 0.1667, 0.4137], ["Ga", 0.3333, 0.5, 0.4137], ["Ga", 0.5, 0.8333, 0.4137], ["Ga", 0.5, 0.3333, 0.4137], ["Ga", 0.6667, 0.6667, 0.4137], ["Ga", 0.8333, 1.0, 0.4137], ["Ga", 0.6667, 0.1667, 0.4137], ["Ga", 0.8333, 0.5, 0.4137], ["Ga", 0.0, 0.8333, 0.4137], ["Ga", 1.0, 0.3333, 0.4137], ["N", 0.0, 0.5, 0.4007], ["N", 0.1667, 0.8333, 0.4007], ["N", 0.0, 0.0, 0.4007], ["N", 0.1667, 0.3333, 0.4007], ["N", 0.3333, 0.6667, 0.4007], ["N", 0.3333, 0.1667, 0.4007], ["N", 0.5, 0.5, 0.4007], ["N", 0.6667, 0.8333, 0.4007], ["N", 0.5, 0.0, 0.4007], ["N", 0.6667, 0.3333, 0.4007], ["N", 0.8333, 0.6667, 0.4007], ["N", 0.8333, 0.1667, 0.4007], ["Ga", 0.0, 0.5, 0.3607], ["Ga", 0.1667, 0.8333, 0.3607], ["Ga", 0.0, 0.0, 0.3607], ["Ga", 0.1667, 0.3333, 0.3607], ["Ga", 0.3333, 0.6667, 0.3607], ["Ga", 0.3333, 0.1667, 0.3607], ["Ga", 0.5, 0.5, 0.3607], ["Ga", 0.6667, 0.8333, 0.3607], ["Ga", 0.5, 0.0, 0.3607], ["Ga", 0.6667, 0.3333, 0.3607], ["Ga", 0.8333, 0.6667, 0.3607], ["Ga", 0.8333, 0.1667, 0.3607], ["N", 0.1667, 0.6667, 0.3477], ["N", 0.3333, 1.0, 0.3477], ["N", 0.1667, 0.1667, 0.3477], ["N", 0.3333, 0.5, 0.3477], ["N", 0.5, 0.8333, 0.3477], ["N", 0.5, 0.3333, 0.3477], ["N", 0.6667, 0.6667, 0.3477], ["N", 0.8333, 1.0, 0.3477], ["N", 0.6667, 0.1667, 0.3477], ["N", 0.8333, 0.5, 0.3477], ["N", 0.0, 0.8333, 0.3477], ["N", 1.0, 0.3333, 0.3477], ["H", 0.3333, 1.0, 0.3268], ["H", 0.1667, 0.1667, 0.3268], ["H", 0.3333, 0.5, 0.3268], ["H", 0.5, 0.8333, 0.3268], ["H", 0.6667, 0.6667, 0.3268], ["H", 0.6667, 0.1667, 0.3268], ["H", 0.8333, 0.5, 0.3268], ["H", 0.0, 0.8333, 0.3268], ["H", 1.0, 0.3333, 0.3268], ["Ga", 0.9837, 0.4898, 0.0011], ["Ga", 0.1655, 0.8317, 0.9972], ["Ga", 0.9968, 0.0016, 0.9989], ["Ga", 0.1684, 0.3298, 0.9992], ["Ga", 0.3375, 0.6601, 0.0025], ["Ga", 0.3312, 0.1672, 0.9973], ["Ga", 0.4971, 0.5116, 0.0016], ["Ga", 0.6646, 0.8392, 0.002], ["Ga", 0.495, 0.9917, 0.9999], ["Ga", 0.6807, 0.3429, 0.0015], ["Ga", 0.8245, 0.6676, 0.0022], ["Ga", 0.8305, 0.1665, 0.9986], ["N", 0.1628, 0.6598, 0.0101], ["N", 0.3313, 0.0004, 0.0113], ["N", 0.1651, 0.1629, 0.0129], ["N", 0.3267, 0.4912, 0.0158], ["N", 0.4965, 0.8319, 0.0157], ["N", 0.5049, 0.34, 0.0099], ["N", 0.6618, 0.6729, 0.015], ["N", 0.8329, 0.0041, 0.014], ["N", 0.6615, 0.1641, 0.012], ["N", 0.8347, 0.5109, 0.0164], ["N", 0.998, 0.8332, 0.0113], ["N", 0.9997, 0.3308, 0.0118], ["Ga", 0.166, 0.6662, 0.0521], ["Ga", 0.3331, 0.0004, 0.0519], ["Ga", 0.1664, 0.1661, 0.0524], ["Ga", 0.3323, 0.4985, 0.0544], ["Ga", 0.5002, 0.8336, 0.0542], ["Ga", 0.5001, 0.3337, 0.052], ["Ga", 0.6659, 0.6676, 0.0541], ["Ga", 0.834, 0.001, 0.0531], ["Ga", 0.6661, 0.1653, 0.0526], ["Ga", 0.8337, 0.5014, 0.0549], ["Ga", 0.0004, 0.8341, 0.0522], ["Ga", 0.0004, 0.3323, 0.0525], ["N", 0.0, 0.5, 0.0661], ["N", 0.1667, 0.8333, 0.0661], ["N", 0.0, 0.0, 0.0661], ["N", 0.1667, 0.3333, 0.0661], ["N", 0.3333, 0.6667, 0.0661], ["N", 0.3333, 0.1667, 0.0661], ["N", 0.5, 0.5, 0.0661], ["N", 0.6667, 0.8333, 0.0661], ["N", 0.5, 0.0, 0.0661], ["N", 0.6667, 0.3333, 0.0661], ["N", 0.8333, 0.6667, 0.0661], ["N", 0.8333, 0.1667, 0.0661], ["Ga", 0.0, 0.5, 0.106], ["Ga", 0.1667, 0.8333, 0.106], ["Ga", 0.0, 0.0, 0.106], ["Ga", 0.1667, 0.3333, 0.106], ["Ga", 0.3333, 0.6667, 0.106], ["Ga", 0.3333, 0.1667, 0.106], ["Ga", 0.5, 0.5, 0.106], ["Ga", 0.6667, 0.8333, 0.106], ["Ga", 0.5, 0.0, 0.106], ["Ga", 0.6667, 0.3333, 0.106], ["Ga", 0.8333, 0.6667, 0.106], ["Ga", 0.8333, 0.1667, 0.106], ["N", 0.1667, 0.6667, 0.1191], ["N", 0.3333, 1.0, 0.1191], ["N", 0.1667, 0.1667, 0.1191], ["N", 0.3333, 0.5, 0.1191], ["N", 0.5, 0.8333, 0.1191], ["N", 0.5, 0.3333, 0.1191], ["N", 0.6667, 0.6667, 0.1191], ["N", 0.8333, 1.0, 0.1191], ["N", 0.6667, 0.1667, 0.1191], ["N", 0.8333, 0.5, 0.1191], ["N", 0.0, 0.8333, 0.1191], ["N", 1.0, 0.3333, 0.1191], ["Ga", 0.1667, 0.6667, 0.1591], ["Ga", 0.3333, 1.0, 0.1591], ["Ga", 0.1667, 0.1667, 0.1591], ["Ga", 0.3333, 0.5, 0.1591], ["Ga", 0.5, 0.8333, 0.1591], ["Ga", 0.5, 0.3333, 0.1591], ["Ga", 0.6667, 0.6667, 0.1591], ["Ga", 0.8333, 1.0, 0.1591], ["Ga", 0.6667, 0.1667, 0.1591], ["Ga", 0.8333, 0.5, 0.1591], ["Ga", 0.0, 0.8333, 0.1591], ["Ga", 1.0, 0.3333, 0.1591], ["N", 0.0, 0.5, 0.1721], ["N", 0.1667, 0.8333, 0.1721], ["N", 0.0, 0.0, 0.1721], ["N", 0.1667, 0.3333, 0.1721], ["N", 0.3333, 0.6667, 0.1721], ["N", 0.3333, 0.1667, 0.1721], ["N", 0.5, 0.5, 0.1721], ["N", 0.6667, 0.8333, 0.1721], ["N", 0.5, 0.0, 0.1721], ["N", 0.6667, 0.3333, 0.1721], ["N", 0.8333, 0.6667, 0.1721], ["N", 0.8333, 0.1667, 0.1721], ["Ga", 0.0, 0.5, 0.2121], ["Ga", 0.1667, 0.8333, 0.2121], ["Ga", 0.0, 0.0, 0.2121], ["Ga", 0.1667, 0.3333, 0.2121], ["Ga", 0.3333, 0.6667, 0.2121], ["Ga", 0.3333, 0.1667, 0.2121], ["Ga", 0.5, 0.5, 0.2121], ["Ga", 0.6667, 0.8333, 0.2121], ["Ga", 0.5, 0.0, 0.2121], ["Ga", 0.6667, 0.3333, 0.2121], ["Ga", 0.8333, 0.6667, 0.2121], ["Ga", 0.8333, 0.1667, 0.2121], ["N", 0.1667, 0.6667, 0.2252], ["N", 0.3333, 1.0, 0.2252], ["N", 0.1667, 0.1667, 0.2252], ["N", 0.3333, 0.5, 0.2252], ["N", 0.5, 0.8333, 0.2252], ["N", 0.5, 0.3333, 0.2252], ["N", 0.6667, 0.6667, 0.2252], ["N", 0.8333, 1.0, 0.2252], ["N", 0.6667, 0.1667, 0.2252], ["N", 0.8333, 0.5, 0.2252], ["N", 0.0, 0.8333, 0.2252], ["N", 1.0, 0.3333, 0.2252], ["H", 0.3333, 1.0, 0.246], ["H", 0.1667, 0.1667, 0.246], ["H", 0.3333, 0.5, 0.246], ["H", 0.5, 0.8333, 0.246], ["H", 0.6667, 0.6667, 0.246], ["H", 0.6667, 0.1667, 0.246], ["H", 0.8333, 0.5, 0.246], ["H", 0.0, 0.8333, 0.246], ["H", 1.0, 0.3333, 0.246], ["O", 0.9682, 0.6983, 0.8582], ["O", 0.3178, 0.9367, 0.646], ["O", 0.5162, 0.2371, 0.8365], ["O", 0.2341, 0.2685, 0.8421], ["Ta", 0.1964, 0.8778, 0.6784], ["Si", 0.8885, 0.9913, 0.7749], ["O", 0.0663, 0.4771, 0.8313], ["O", 0.7945, 0.237, 0.8299], ["Ta", 0.5231, 0.1571, 0.6931], ["O", 0.6102, 0.6765, 0.7393], ["O", 0.9974, 0.9573, 0.6098], ["Ta", 0.1912, 0.2986, 0.7549], ["O", 0.8072, 0.9713, 0.9173], ["O", 0.0466, 0.9987, 0.8829], ["O", 0.5631, 0.5037, 0.6118], ["O", 0.1487, 0.8596, 0.7689], ["Ta", 0.2944, 0.8127, 0.7618], ["Si", 0.8214, 0.4598, 0.6906], ["Si", 0.991, 0.7709, 0.7797], ["Ta", 0.9341, 0.5408, 0.8352], ["O", 0.7962, 0.5647, 0.7092], ["O", 0.5896, 0.6977, 0.9226], ["O", 0.8281, 0.382, 0.974], ["O", 0.3168, 0.1787, 0.9605], ["O", 0.8653, 0.6799, 0.611], ["O", 0.3604, 0.5603, 0.8294], ["O", 0.7499, 0.4506, 0.8228], ["O", 0.6353, 0.151, 0.9209], ["Ta", 0.6642, 0.5628, 0.9342], ["Si", 0.448, 0.635, 0.7412], ["O", 0.5654, 0.2821, 0.7831], ["O", 0.0628, 0.7886, 0.7073], ["O", 0.6092, 0.9569, 0.6539], ["O", 0.9644, 0.0083, 0.9624], ["O", 0.275, 0.7602, 0.6859], ["O", 0.7167, 0.361, 0.6074], ["O", 0.5224, 0.018, 0.6102], ["Si", 0.4094, 0.1121, 0.8556], ["O", 0.9059, 0.6725, 0.7541], ["O", 0.7188, 0.9893, 0.8637], ["O", 0.5244, 0.1844, 0.6538], ["O", 0.7129, 0.4255, 0.9264], ["O", 0.5173, 0.2565, 0.7254], ["O", 0.4372, 0.7594, 0.7572], ["Si", 0.4301, 0.0733, 0.6298], ["O", 0.5061, 0.6976, 0.8719], ["Ta", 0.3182, 0.3873, 0.8131], ["Si", 0.9107, 0.7126, 0.7222], ["Si", 0.7231, 0.8268, 0.7268], ["O", 0.4794, 0.9182, 0.9651], ["O", 0.0398, 0.8334, 0.6537], ["O", 0.3695, 0.4819, 0.754], ["O", 0.4679, 0.4301, 0.9407], ["O", 0.8354, 0.6959, 0.9163], ["Ta", 0.2261, 0.5347, 0.6302], ["O", 0.7281, 0.6007, 0.9691], ["O", 0.1371, 0.8136, 0.6062], ["O", 0.7931, 0.1263, 0.612], ["O", 0.9526, 0.3698, 0.9209], ["Ta", 0.1664, 0.1907, 0.8792], ["O", 0.1759, 0.4879, 0.6686], ["O", 0.438, 0.6406, 0.9723], ["O", 0.7778, 0.4952, 0.6604], ["O", 0.2219, 0.5291, 0.8753], ["Si", 0.0619, 0.4231, 0.8641], ["O", 0.8239, 0.0217, 0.8022], ["O", 0.1828, 0.6639, 0.7378], ["Si", 0.5888, 0.3547, 0.8132], ["O", 0.4978, 0.0634, 0.8748], ["Si", 0.8273, 0.0022, 0.9495], ["Ta", 0.6738, 0.8405, 0.8892], ["O", 0.3744, 0.1477, 0.6096], ["O", 0.9289, 0.8755, 0.785], ["O", 0.2162, 0.3523, 0.9634], ["O", 0.3408, 0.6839, 0.6075], ["O", 0.0603, 0.5112, 0.6136], ["O", 0.647, 0.8511, 0.6087], ["O", 0.1099, 0.7923, 0.9079], ["Ta", 0.4782, 0.7753, 0.9443], ["O", 0.2662, 0.1978, 0.7368], ["O", 0.3831, 0.6352, 0.7105], ["O", 0.1753, 0.3732, 0.7899], ["O", 0.5302, 0.9699, 0.8179], ["O", 0.1577, 0.8253, 0.9605], ["O", 0.4, 0.0126, 0.7557], ["Ta", 0.9636, 0.797, 0.8881], ["O", 0.6867, 0.8702, 0.9641], ["O", 0.3216, 0.1566, 0.875], ["O", 0.7695, 0.9406, 0.7512], ["O", 0.0194, 0.1324, 0.7632], ["Si", 0.3652, 0.8738, 0.8259], ["O", 0.0451, 0.2703, 0.8717], ["Ta", 0.167, 0.5426, 0.7052], ["O", 0.9814, 0.5006, 0.6957], ["Si", 0.3047, 0.3021, 0.945], ["O", 0.3564, 0.9763, 0.9215], ["O", 0.3122, 0.2484, 0.7845], ["O", 0.8203, 0.1443, 0.9598], ["Si", 0.0209, 0.8346, 0.621], ["O", 0.8622, 0.8265, 0.7175], ["O", 0.9381, 0.458, 0.8712], ["Si", 0.3564, 0.6369, 0.8572], ["Ta", 0.4126, 0.19, 0.7574], ["O", 0.4195, 0.6729, 0.6549], ["O", 0.5163, 0.45, 0.8133], ["O", 0.2302, 0.2608, 0.9144], ["Si", 0.2265, 0.8262, 0.9316], ["O", 0.5136, 0.9933, 0.7005], ["O", 0.3111, 0.9796, 0.8357], ["O", 0.7919, 0.7893, 0.8734], ["O", 0.2232, 0.3853, 0.6121], ["Si", 0.6547, 0.9867, 0.6223], ["Ta", 0.7196, 0.5045, 0.6255], ["Ta", 0.4866, 0.8122, 0.6797], ["O", 0.7199, 0.2948, 0.6939], ["Si", 0.5031, 0.0247, 0.9064], ["O", 0.6473, 0.8448, 0.7001], ["Ta", 0.7927, 0.3082, 0.9366], ["Ta", 0.7205, 0.0565, 0.8283], ["O", 0.9859, 0.6743, 0.8053], ["O", 0.3385, 0.7711, 0.8511], ["O", 0.3094, 0.0556, 0.6923], ["O", 0.2888, 0.7789, 0.7996], ["O", 0.2907, 0.7181, 0.9332], ["O", 0.5355, 0.8947, 0.9092], ["O", 0.1336, 0.385, 0.7259]]}, "structure_after_r2scan": {"lattice_angstrom": [[9.567, 5.524, 0.0], [-9.567, 5.524, 0.0], [0.0, 0.0, 48.982]], "sites_fractional": [["Ga", 0.0109, 0.5021, 0.5763], ["Ga", 0.1657, 0.8284, 0.5702], ["Ga", 0.0008, 0.9971, 0.5733], ["Ga", 0.1737, 0.3363, 0.5751], ["Ga", 0.3379, 0.6698, 0.5712], ["Ga", 0.3366, 0.162, 0.5738], ["Ga", 0.5041, 0.499, 0.5743], ["Ga", 0.6677, 0.8351, 0.5728], ["Ga", 0.4994, 0.9994, 0.5709], ["Ga", 0.672, 0.333, 0.5702], ["Ga", 0.8397, 0.6701, 0.5696], ["Ga", 0.8305, 0.161, 0.5759], ["N", 0.1678, 0.6628, 0.5587], ["N", 0.3332, 0.9967, 0.5589], ["N", 0.1706, 0.1673, 0.5619], ["N", 0.3402, 0.5004, 0.5601], ["N", 0.5026, 0.8359, 0.5584], ["N", 0.502, 0.3322, 0.5602], ["N", 0.6688, 0.6671, 0.5604], ["N", 0.8368, 0.0007, 0.5602], ["N", 0.6689, 0.1656, 0.5594], ["N", 0.8432, 0.5027, 0.56], ["N", 0.0014, 0.8347, 0.5575], ["N", 0.0006, 0.3292, 0.5625], ["Ga", 0.166, 0.6652, 0.5196], ["Ga", 0.3334, 0.9997, 0.5194], ["Ga", 0.1671, 0.167, 0.521], ["Ga", 0.3342, 0.4997, 0.5203], ["Ga", 0.5001, 0.8335, 0.5193], ["Ga", 0.4996, 0.3333, 0.5201], ["Ga", 0.6661, 0.6668, 0.52], ["Ga", 0.834, 0.0007, 0.5205], ["Ga", 0.6676, 0.1661, 0.5197], ["Ga", 0.8363, 0.5008, 0.5199], ["Ga", 0.0002, 0.8342, 0.5187], ["Ga", 0.9997, 0.3326, 0.5215], ["N", 0.0, 0.5, 0.5067], ["N", 0.1667, 0.8333, 0.5067], ["N", 0.0, 0.0, 0.5067], ["N", 0.1667, 0.3333, 0.5067], ["N", 0.3333, 0.6667, 0.5067], ["N", 0.3333, 0.1667, 0.5067], ["N", 0.5, 0.5, 0.5067], ["N", 0.6667, 0.8333, 0.5067], ["N", 0.5, 0.0, 0.5067], ["N", 0.6667, 0.3333, 0.5067], ["N", 0.8333, 0.6667, 0.5067], ["N", 0.8333, 0.1667, 0.5067], ["Ga", 0.0, 0.5, 0.4668], ["Ga", 0.1667, 0.8333, 0.4668], ["Ga", 0.0, 0.0, 0.4668], ["Ga", 0.1667, 0.3333, 0.4668], ["Ga", 0.3333, 0.6667, 0.4668], ["Ga", 0.3333, 0.1667, 0.4668], ["Ga", 0.5, 0.5, 0.4668], ["Ga", 0.6667, 0.8333, 0.4668], ["Ga", 0.5, 0.0, 0.4668], ["Ga", 0.6667, 0.3333, 0.4668], ["Ga", 0.8333, 0.6667, 0.4668], ["Ga", 0.8333, 0.1667, 0.4668], ["N", 0.1667, 0.6667, 0.4537], ["N", 0.3333, 1.0, 0.4537], ["N", 0.1667, 0.1667, 0.4537], ["N", 0.3333, 0.5, 0.4537], ["N", 0.5, 0.8333, 0.4537], ["N", 0.5, 0.3333, 0.4537], ["N", 0.6667, 0.6667, 0.4537], ["N", 0.8333, 1.0, 0.4537], ["N", 0.6667, 0.1667, 0.4537], ["N", 0.8333, 0.5, 0.4537], ["N", 0.0, 0.8333, 0.4537], ["N", 1.0, 0.3333, 0.4537], ["Ga", 0.1667, 0.6667, 0.4137], ["Ga", 0.3333, 1.0, 0.4137], ["Ga", 0.1667, 0.1667, 0.4137], ["Ga", 0.3333, 0.5, 0.4137], ["Ga", 0.5, 0.8333, 0.4137], ["Ga", 0.5, 0.3333, 0.4137], ["Ga", 0.6667, 0.6667, 0.4137], ["Ga", 0.8333, 1.0, 0.4137], ["Ga", 0.6667, 0.1667, 0.4137], ["Ga", 0.8333, 0.5, 0.4137], ["Ga", 0.0, 0.8333, 0.4137], ["Ga", 1.0, 0.3333, 0.4137], ["N", 0.0, 0.5, 0.4007], ["N", 0.1667, 0.8333, 0.4007], ["N", 0.0, 0.0, 0.4007], ["N", 0.1667, 0.3333, 0.4007], ["N", 0.3333, 0.6667, 0.4007], ["N", 0.3333, 0.1667, 0.4007], ["N", 0.5, 0.5, 0.4007], ["N", 0.6667, 0.8333, 0.4007], ["N", 0.5, 0.0, 0.4007], ["N", 0.6667, 0.3333, 0.4007], ["N", 0.8333, 0.6667, 0.4007], ["N", 0.8333, 0.1667, 0.4007], ["Ga", 0.0, 0.5, 0.3607], ["Ga", 0.1667, 0.8333, 0.3607], ["Ga", 0.0, 0.0, 0.3607], ["Ga", 0.1667, 0.3333, 0.3607], ["Ga", 0.3333, 0.6667, 0.3607], ["Ga", 0.3333, 0.1667, 0.3607], ["Ga", 0.5, 0.5, 0.3607], ["Ga", 0.6667, 0.8333, 0.3607], ["Ga", 0.5, 0.0, 0.3607], ["Ga", 0.6667, 0.3333, 0.3607], ["Ga", 0.8333, 0.6667, 0.3607], ["Ga", 0.8333, 0.1667, 0.3607], ["N", 0.1667, 0.6667, 0.3477], ["N", 0.3333, 1.0, 0.3477], ["N", 0.1667, 0.1667, 0.3477], ["N", 0.3333, 0.5, 0.3477], ["N", 0.5, 0.8333, 0.3477], ["N", 0.5, 0.3333, 0.3477], ["N", 0.6667, 0.6667, 0.3477], ["N", 0.8333, 1.0, 0.3477], ["N", 0.6667, 0.1667, 0.3477], ["N", 0.8333, 0.5, 0.3477], ["N", 0.0, 0.8333, 0.3477], ["N", 1.0, 0.3333, 0.3477], ["H", 0.3333, 1.0, 0.3268], ["H", 0.1667, 0.1667, 0.3268], ["H", 0.3333, 0.5, 0.3268], ["H", 0.5, 0.8333, 0.3268], ["H", 0.6667, 0.6667, 0.3268], ["H", 0.6667, 0.1667, 0.3268], ["H", 0.8333, 0.5, 0.3268], ["H", 0.0, 0.8333, 0.3268], ["H", 1.0, 0.3333, 0.3268], ["Ga", 0.9832, 0.4905, 0.0008], ["Ga", 0.1649, 0.8333, 0.997], ["Ga", 0.9956, 0.0019, 0.9983], ["Ga", 0.1686, 0.331, 0.999], ["Ga", 0.3362, 0.6597, 0.0019], ["Ga", 0.3298, 0.1673, 0.997], ["Ga", 0.5006, 0.5096, 0.0016], ["Ga", 0.6636, 0.8398, 0.0017], ["Ga", 0.4942, 0.992, 0.9995], ["Ga", 0.6804, 0.3423, 0.0012], ["Ga", 0.822, 0.6667, 0.0018], ["Ga", 0.8303, 0.167, 0.9983], ["N", 0.1623, 0.6609, 0.0099], ["N", 0.331, 0.0011, 0.0113], ["N", 0.164, 0.163, 0.0127], ["N", 0.3295, 0.4921, 0.0153], ["N", 0.4955, 0.8318, 0.0153], ["N", 0.5047, 0.3383, 0.0101], ["N", 0.6614, 0.6743, 0.015], ["N", 0.8323, 0.0047, 0.0138], ["N", 0.662, 0.1642, 0.0119], ["N", 0.8335, 0.5107, 0.0162], ["N", 0.9963, 0.8329, 0.0109], ["N", 0.9994, 0.3315, 0.0117], ["Ga", 0.166, 0.6664, 0.0519], ["Ga", 0.3332, 0.0006, 0.0518], ["Ga", 0.1661, 0.1659, 0.0522], ["Ga", 0.3325, 0.4985, 0.054], ["Ga", 0.5001, 0.8336, 0.0539], ["Ga", 0.5, 0.3334, 0.052], ["Ga", 0.6658, 0.6679, 0.0541], ["Ga", 0.8339, 0.0011, 0.0529], ["Ga", 0.666, 0.1651, 0.0524], ["Ga", 0.8336, 0.5016, 0.0547], ["Ga", 0.9999, 0.8341, 0.0519], ["Ga", 0.0003, 0.3322, 0.0523], ["N", 0.0, 0.5, 0.0661], ["N", 0.1667, 0.8333, 0.0661], ["N", 0.0, 0.0, 0.0661], ["N", 0.1667, 0.3333, 0.0661], ["N", 0.3333, 0.6667, 0.0661], ["N", 0.3333, 0.1667, 0.0661], ["N", 0.5, 0.5, 0.0661], ["N", 0.6667, 0.8333, 0.0661], ["N", 0.5, 0.0, 0.0661], ["N", 0.6667, 0.3333, 0.0661], ["N", 0.8333, 0.6667, 0.0661], ["N", 0.8333, 0.1667, 0.0661], ["Ga", 0.0, 0.5, 0.106], ["Ga", 0.1667, 0.8333, 0.106], ["Ga", 0.0, 0.0, 0.106], ["Ga", 0.1667, 0.3333, 0.106], ["Ga", 0.3333, 0.6667, 0.106], ["Ga", 0.3333, 0.1667, 0.106], ["Ga", 0.5, 0.5, 0.106], ["Ga", 0.6667, 0.8333, 0.106], ["Ga", 0.5, 0.0, 0.106], ["Ga", 0.6667, 0.3333, 0.106], ["Ga", 0.8333, 0.6667, 0.106], ["Ga", 0.8333, 0.1667, 0.106], ["N", 0.1667, 0.6667, 0.1191], ["N", 0.3333, 1.0, 0.1191], ["N", 0.1667, 0.1667, 0.1191], ["N", 0.3333, 0.5, 0.1191], ["N", 0.5, 0.8333, 0.1191], ["N", 0.5, 0.3333, 0.1191], ["N", 0.6667, 0.6667, 0.1191], ["N", 0.8333, 1.0, 0.1191], ["N", 0.6667, 0.1667, 0.1191], ["N", 0.8333, 0.5, 0.1191], ["N", 0.0, 0.8333, 0.1191], ["N", 1.0, 0.3333, 0.1191], ["Ga", 0.1667, 0.6667, 0.1591], ["Ga", 0.3333, 1.0, 0.1591], ["Ga", 0.1667, 0.1667, 0.1591], ["Ga", 0.3333, 0.5, 0.1591], ["Ga", 0.5, 0.8333, 0.1591], ["Ga", 0.5, 0.3333, 0.1591], ["Ga", 0.6667, 0.6667, 0.1591], ["Ga", 0.8333, 1.0, 0.1591], ["Ga", 0.6667, 0.1667, 0.1591], ["Ga", 0.8333, 0.5, 0.1591], ["Ga", 0.0, 0.8333, 0.1591], ["Ga", 1.0, 0.3333, 0.1591], ["N", 0.0, 0.5, 0.1721], ["N", 0.1667, 0.8333, 0.1721], ["N", 0.0, 0.0, 0.1721], ["N", 0.1667, 0.3333, 0.1721], ["N", 0.3333, 0.6667, 0.1721], ["N", 0.3333, 0.1667, 0.1721], ["N", 0.5, 0.5, 0.1721], ["N", 0.6667, 0.8333, 0.1721], ["N", 0.5, 0.0, 0.1721], ["N", 0.6667, 0.3333, 0.1721], ["N", 0.8333, 0.6667, 0.1721], ["N", 0.8333, 0.1667, 0.1721], ["Ga", 0.0, 0.5, 0.2121], ["Ga", 0.1667, 0.8333, 0.2121], ["Ga", 0.0, 0.0, 0.2121], ["Ga", 0.1667, 0.3333, 0.2121], ["Ga", 0.3333, 0.6667, 0.2121], ["Ga", 0.3333, 0.1667, 0.2121], ["Ga", 0.5, 0.5, 0.2121], ["Ga", 0.6667, 0.8333, 0.2121], ["Ga", 0.5, 0.0, 0.2121], ["Ga", 0.6667, 0.3333, 0.2121], ["Ga", 0.8333, 0.6667, 0.2121], ["Ga", 0.8333, 0.1667, 0.2121], ["N", 0.1667, 0.6667, 0.2252], ["N", 0.3333, 1.0, 0.2252], ["N", 0.1667, 0.1667, 0.2252], ["N", 0.3333, 0.5, 0.2252], ["N", 0.5, 0.8333, 0.2252], ["N", 0.5, 0.3333, 0.2252], ["N", 0.6667, 0.6667, 0.2252], ["N", 0.8333, 1.0, 0.2252], ["N", 0.6667, 0.1667, 0.2252], ["N", 0.8333, 0.5, 0.2252], ["N", 0.0, 0.8333, 0.2252], ["N", 1.0, 0.3333, 0.2252], ["H", 0.3333, 1.0, 0.246], ["H", 0.1667, 0.1667, 0.246], ["H", 0.3333, 0.5, 0.246], ["H", 0.5, 0.8333, 0.246], ["H", 0.6667, 0.6667, 0.246], ["H", 0.6667, 0.1667, 0.246], ["H", 0.8333, 0.5, 0.246], ["H", 0.0, 0.8333, 0.246], ["H", 1.0, 0.3333, 0.246], ["O", 0.955, 0.6864, 0.8586], ["O", 0.3008, 0.9249, 0.6461], ["O", 0.4977, 0.2365, 0.8352], ["O", 0.2266, 0.2707, 0.8421], ["Ta", 0.1775, 0.8635, 0.6785], ["Si", 0.8701, 0.979, 0.775], ["O", 0.0539, 0.4708, 0.8315], ["O", 0.7827, 0.2416, 0.8292], ["Ta", 0.5045, 0.1423, 0.6933], ["O", 0.5873, 0.6609, 0.7394], ["O", 0.9879, 0.9516, 0.6096], ["Ta", 0.1698, 0.2869, 0.7549], ["O", 0.8, 0.9695, 0.9167], ["O", 0.0328, 0.9929, 0.8806], ["O", 0.5503, 0.4995, 0.6119], ["O", 0.1297, 0.8495, 0.769], ["Ta", 0.2764, 0.8059, 0.7612], ["Si", 0.8023, 0.4436, 0.6908], ["Si", 0.9729, 0.7607, 0.7805], ["Ta", 0.915, 0.5263, 0.835], ["O", 0.7774, 0.5424, 0.7113], ["O", 0.5835, 0.7007, 0.922], ["O", 0.8274, 0.3824, 0.9737], ["O", 0.3151, 0.1811, 0.9604], ["O", 0.8529, 0.6745, 0.611], ["O", 0.3439, 0.559, 0.8283], ["O", 0.7311, 0.4489, 0.8223], ["O", 0.6414, 0.1563, 0.9177], ["Ta", 0.6566, 0.5588, 0.9339], ["Si", 0.4271, 0.626, 0.7419], ["O", 0.5506, 0.2793, 0.7821], ["O", 0.0421, 0.7715, 0.7072], ["O", 0.5932, 0.9464, 0.654], ["O", 0.9594, 0.0061, 0.9619], ["O", 0.2566, 0.7458, 0.6853], ["O", 0.7095, 0.3634, 0.6076], ["O", 0.5098, 0.0114, 0.6105], ["Si", 0.3967, 0.1102, 0.8545], ["O", 0.8863, 0.6624, 0.755], ["O", 0.7121, 0.986, 0.8624], ["O", 0.5067, 0.1728, 0.6541], ["O", 0.7058, 0.4217, 0.9279], ["O", 0.5008, 0.2464, 0.7246], ["O", 0.4216, 0.7554, 0.7569], ["Si", 0.4132, 0.0621, 0.6301], ["O", 0.4952, 0.6959, 0.871], ["Ta", 0.3009, 0.3851, 0.8121], ["Si", 0.8911, 0.695, 0.7228], ["Si", 0.7033, 0.8093, 0.7269], ["O", 0.4822, 0.9271, 0.9642], ["O", 0.0229, 0.8227, 0.6536], ["O", 0.3457, 0.4765, 0.7563], ["O", 0.4582, 0.4293, 0.9388], ["O", 0.8283, 0.6908, 0.9163], ["Ta", 0.2165, 0.5255, 0.6304], ["O", 0.7129, 0.5941, 0.9696], ["O", 0.1234, 0.8046, 0.606], ["O", 0.7805, 0.1203, 0.6122], ["O", 0.9545, 0.3776, 0.9211], ["Ta", 0.1545, 0.1854, 0.8788], ["O", 0.1627, 0.4764, 0.6686], ["O", 0.4244, 0.6422, 0.9705], ["O", 0.7587, 0.4868, 0.6614], ["O", 0.2119, 0.5277, 0.8751], ["Si", 0.0515, 0.4196, 0.8643], ["O", 0.808, 0.0187, 0.8016], ["O", 0.166, 0.6544, 0.7374], ["Si", 0.5716, 0.354, 0.8119], ["O", 0.4913, 0.0664, 0.8732], ["Si", 0.822, 0.9992, 0.9489], ["Ta", 0.6639, 0.8372, 0.8882], ["O", 0.3583, 0.1368, 0.6098], ["O", 0.9115, 0.8656, 0.7863], ["O", 0.2086, 0.3494, 0.9629], ["O", 0.3317, 0.6762, 0.6078], ["O", 0.0521, 0.5041, 0.6135], ["O", 0.6373, 0.8466, 0.6087], ["O", 0.1076, 0.8046, 0.9077], ["Ta", 0.4728, 0.7797, 0.9432], ["O", 0.2532, 0.1962, 0.7358], ["O", 0.3643, 0.6233, 0.7108], ["O", 0.1468, 0.3541, 0.7904], ["O", 0.5189, 0.9689, 0.8178], ["O", 0.1607, 0.8395, 0.9602], ["O", 0.3808, 0.0058, 0.7551], ["Ta", 0.9537, 0.7917, 0.8874], ["O", 0.682, 0.8687, 0.9638], ["O", 0.3093, 0.1519, 0.8747], ["O", 0.7513, 0.9227, 0.7514], ["O", 0.0009, 0.1163, 0.762], ["Si", 0.3532, 0.8715, 0.8253], ["O", 0.0342, 0.2666, 0.8717], ["Ta", 0.1492, 0.5316, 0.705], ["O", 0.9641, 0.488, 0.6944], ["Si", 0.2967, 0.2998, 0.9443], ["O", 0.3591, 0.988, 0.9209], ["O", 0.2935, 0.2411, 0.7839], ["O", 0.8169, 0.1432, 0.9593], ["Si", 0.0085, 0.8272, 0.621], ["O", 0.8389, 0.8051, 0.7168], ["O", 0.9235, 0.4483, 0.8714], ["Si", 0.3443, 0.6355, 0.8565], ["Ta", 0.3963, 0.1845, 0.7569], ["O", 0.4063, 0.6599, 0.6552], ["O", 0.4996, 0.4495, 0.8112], ["O", 0.2172, 0.2516, 0.9144], ["Si", 0.2263, 0.8395, 0.931], ["O", 0.4935, 0.9774, 0.7009], ["O", 0.2978, 0.9765, 0.8349], ["O", 0.7787, 0.7795, 0.8733], ["O", 0.2143, 0.3772, 0.6121], ["Si", 0.6423, 0.9803, 0.6227], ["Ta", 0.7058, 0.5013, 0.6263], ["Ta", 0.4707, 0.8001, 0.6799], ["O", 0.703, 0.2779, 0.6935], ["Si", 0.5024, 0.0305, 0.9047], ["O", 0.6304, 0.8313, 0.7002], ["Ta", 0.7931, 0.3066, 0.9364], ["Ta", 0.7097, 0.0596, 0.8279], ["O", 0.9715, 0.6645, 0.8058], ["O", 0.3268, 0.7701, 0.8508], ["O", 0.2904, 0.0402, 0.6926], ["O", 0.2767, 0.776, 0.7992], ["O", 0.2862, 0.7283, 0.9324], ["O", 0.5284, 0.8968, 0.9077], ["O", 0.1144, 0.3742, 0.7259]]}, "definitions": "The barrier for holes is the channel's valence edge less the insulator's, and that for electrons is the insulator's conduction edge less the channel's. By our own rule, the glass's valence edge passes over one filled level for every 20 anions, which in oxides usually puts it 0.2 to 0.7 eV under the highest, and with nitrogen can put it further. Its conduction edge passes over up to as many empty levels that are spread over fewer than ten atoms.", "run_times": ["r²SCAN and HSE06 on the channel's crystal (4 atoms): 11 s on 16 vCPUs (Intel Xeon).", "melt, quench and vibrations of the glass with PET-MAD, 6 runs (104 atoms): 1,718 to 2,191 s each on 4 vCPUs (AMD EPYC).", "r²SCAN relaxation of the glass in the DFT code, 6 runs (104 atoms): 182 to 539 s each on 16 vCPUs (AMD EPYC, Intel Xeon).", "levels of the glass in the DFT code, once with HSE06 and twice with dielectric-dependent PBE0, 6 runs (104 atoms): 229 to 577 s each on 16 vCPUs (AMD EPYC, Intel Xeon).", "melt and quench of the insulator on the channel with PET-MAD, 10 runs (294 atoms): 767 to 2,152 s each on 16 vCPUs (AMD EPYC, Intel Xeon).", "r²SCAN relaxation of the stack in the DFT code, 10 runs (384 atoms): 377 to 738 s each on 16 vCPUs (AMD EPYC, Intel Xeon)."]}